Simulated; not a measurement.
{"formula": "LaIrAs2", "space_group": "Cmcm", "property": "band gap", "method": {"name": "HSE06, without phonons or spin–orbit coupling, but for the values that name the coupling", "program": "dft", "known_error": "In our tests HSE06 closed several narrow gaps, of up to 0.3 eV, and an optical one of 0.75 eV. A zero can also be false where the real crystal has a lower symmetry."}, "values": {"band_gap_eV": 0.0, "band_gap_with_spin_orbit_eV": 0.0}, "structure": {"cell": {"a": 4.421, "b": 16.457, "c": 4.61}, "sites": [["La", "4c", 0, 0.1086, 0.25], ["Ir", "4c", 0, 0.3138, 0.25], ["As", "4c", 0, 0.4632, 0.25], ["As", "4c", 0, 0.7472, 0.25]], "relaxed_in": "r²SCAN", "starting_structure": "a calculated one from the Alexandria database"}, "ground_state": {"method": "r²SCAN", "program": "dft", "energy_above_hull_meV_per_atom": 80, "band_gap_eV": 0.0, "band_gap_with_spin_orbit_eV": 0.0, "magnetic_order": "none"}, "notes_on_the_results": {"notes": ["When HSE06 is made self-consistent with spin–orbit coupling, there is still no gap."]}, "run_times": {"this_property": ["HSE06 single point with band energies (8 atoms, 100 k-points, bands at 14 k-points): 28 s on 16 vCPUs (AMD EPYC).", "r²SCAN+SOC single point with band energies (8 atoms, 160 k-points, with a search for the band edges over many further k-points): 37 s on 16 vCPUs (AMD EPYC).", "HSE06+SOC single point with band energies (8 atoms, 100 k-points, bands at 5 k-points): 2.3 min on 32 vCPUs (AMD EPYC).", "Together these used 91 vCPU-minutes."]}}